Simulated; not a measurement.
{"formula": "Rb2Hg2SnTe4", "space_group": "C2/m", "property": "point defect", "of": {"defect": "La on Hg's site"}, "method": {"name": "HSE06 supercell at one k-point, with the atoms held where r²SCAN+rVV10 left them after a search in PBEsol, and corrected for its size", "program": "VASP 6.6.1, with our DFT code for the band gap and the permittivities, and pydefect 0.10.1 for the correction"}, "notes": ["Charges from +1 to −1 were calculated, in a supercell of 54 atoms whose images lie 12.1 Å apart. There, at one mean-value k-point, away from Γ, VASP relaxed ten defect structures with PBEsol, and then, with r²SCAN+rVV10, the best at each charge that the defect held. A relaxation stops, often at its first step in the second functional, once it is predicted to gain under 4 meV more in the first or 8 meV in the second, and that gain is counted. One that runs out of steps may have up to 50 meV left. The size correction (after Kumagai and Oba) uses a static permittivity of 11 to 76 by axis.", "Only the nearest neighbours are listed, so longer bonds may be left out.", "A shallow level's depth isn't the hybrid's own, since the model takes its mass and permittivity from the study in r²SCAN."], "caution": "Some of these results are doubtful; see the notes after them.", "structure": {"cell": {"a": 17.044, "b": 4.646, "c": 8.559, "beta": 109.46}, "sites": [["Rb", "4i", 0.1297, 0, 0.5712], ["Hg", "4i", 0.334, 0, 0.0225], ["Sn", "2a", 0, 0, 0], ["Te", "4i", 0.2006, 0, 0.1894], ["Te", "4i", 0.4922, 0, 0.2533]], "relaxed_in": "r²SCAN+rVV10", "starting_structure": "a calculated one from the Alexandria database"}, "values": {"host_band_gap_eV": 0.75, "stable_charges": [1, 0], "transition_levels": [{"charges": "+1/0", "above_valence_band_eV": 0.75, "below_conduction_band_eV": 0.0, "kind": "shallow donor"}]}, "ground_state": {"method": "r²SCAN+rVV10", "program": "our DFT code", "energy_above_hull_meV_per_atom": 28, "magnetic_order": "none"}, "notes_on_the_results": {"notes": ["VASP then ran HSE06 on two of the defect's structures and on the perfect cell, with the atoms held. Those are the states that were stable in r²SCAN or might become so, with any other spin that lay lowest in PBEsol but that neither of the two could hold, and the hybrid hasn't tested any other charge. The valence-band top is the perfect cell's highest level, moved by r²SCAN's step from its k-point to the true top, and the gap of 0.7 eV is HSE06's by our DFT code. These values leave out spin–orbit coupling, which hardly changes the ground state's gap.", "As the Fermi level rises through the gap, the defect's charge goes from +1 to 0. (+1/0) is shallow: no deeper state of its electron was found, and a hydrogen-like model with a calculated band mass of 0.34 free-electron masses binds it by under 0.01 eV. No negative state was found to be stable in the gap.", "Counting from the valence-band top, the study from r²SCAN+rVV10's energies, in the same gap, has (+1/0) shallow, under 0.01 eV from the conduction-band bottom by a hydrogen-like model.", "At a charge of +1, it has 5 Te at 2.97 to 3.46 Å and 2 Sn at 3.50 Å, where Hg had 4 Te at 2.76 to 3.06 Å, and lies 0.9 Å off the site.", "In HSE06 some of the charge is in a band at a charge of 0, so that state is left out.", "Where La has a partly filled d or f shell, its levels are less sure, since its structures and spins come from semilocal functionals, and a hybrid too can misplace such a shell. At a charge of −1 the extra electrons spread widely from each of the search's usual starting structures that settled in PBEsol, whose conduction band lies too low. So four distorted starting structures were relaxed again at a k-point where that band lies 0.69 eV higher. The lowest structure that kept those electrons localised wasn't the best at that charge back at the usual k-point. A DX centre isn't ruled out.", "These further numbers aren't settled. A state at a charge of 0 isn't counted, since some of the charge is in a band. If it is counted, then by HSE06's own states, at +1 and 0, (+1/0) lies 0.16 eV inside the conduction band. The energy of so spread an electron depends on the cell. At its one k-point, the perfect crystal's lowest empty level lies 0.22 eV above the conduction-band bottom, and the electron gains up to 0.07 eV by exchange with itself.", "The remaining notes are on the crystal's structure and ground state.", "In r²SCAN+rVV10, a gap as narrow as this crystal's is often half the real one, or less."], "on_the_method": {"known_error": "Twenty donors' levels were 0.13 eV from measured ones on average, but the eight deeper than 0.1 eV were 0.3 off and the worst 1.2."}}, "run_times": {"this_property": ["Our DFT code, r²SCAN single point, 2 runs (9 atoms): 14 s (36 k-points) and 34 s (135 k-points) on 4 vCPUs (Intel Xeon).", "Our DFT code, r²SCAN single point with band energies, 2 runs (9 atoms, 80 k-points): 13 s (bands at 63 k-points) and 17 s (bands at 142 k-points) on 16 vCPUs (Intel Xeon).", "Our DFT code, r²SCAN single point with band energies, 2 runs (9 atoms, 80 k-points): 36 s (bands at 4 k-points) and 46 s (bands at 30 k-points) on 4 vCPUs (Intel Xeon).", "Our DFT code, HSE06 single point with band energies (9 atoms, 72 k-points, bands at 7 k-points): 3.4 min on 32 vCPUs (Intel Xeon).", "Our DFT code, r²SCAN DFPT Γ-point phonons, permittivity and Born charges with their ground state (9 atoms, 80 k-points, 640-point k-mesh for the density and further k-points of its own for the field's response): 5.3 min on 16 vCPUs (Intel Xeon).", "Our DFT code, r²SCAN DFPT Γ-point phonons with their ground state (9 atoms, 288 k-points): 3.2 min on 16 vCPUs (Intel Xeon).", "pydefect, finite-size charge corrections, 11 runs: 2 to 3 s each on 4 vCPUs (AMD EPYC), summing to 27 s.", "Its runs, timed or not, include those on the perfect crystal, and the semilocal search for the defect's structures."]}}